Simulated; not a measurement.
{"formula": "SrAuSn2", "space_group": "Cmcm", "property": "phonon spectrum", "method": {"name": "harmonic phonons by finite displacements in r²SCAN", "program": "Our DFT code for the forces and phonopy 4.13 for the interpolation, with our own scripts for the force constants and sums", "known_error": "In our tests of r²SCAN, 11 of 136 crystals with a measured structure had an imaginary mode, and in 7 crystals whose lowest mode was at 20i to 73i cm⁻¹, VASP's lay within 9 cm⁻¹ of it."}, "notes": ["The force constants are from frozen waves at 13 distinct wavevectors, on a superlattice that is at least 13 Å across.", "The electrons are smeared by 0.15 eV, which weakens any anomaly that comes from the Fermi surface.", "The zone's boundary is listed only where a wave doubles the cell.", "In a metal an imaginary mode can depend on the functional: in our test on a compound without moments, one of about 70i cm⁻¹ in r²SCAN was a real 75 in PBEsol.", "The k-points can move a metal's low modes far: in our tests a denser mesh raised one by half in one metal, and made a large imaginary one real in another.", "The dispersion's lines are in the reciprocal axes of the conventional cell, and run from Γ up to the wave that doubles the primitive cell. A point with * is interpolated, which is least sure for the lowest branches, and can make a real mode imaginary.", "A negative frequency is an imaginary one.", "Wavevectors q are in the reciprocal axes of the conventional cell. After ≡ comes the shortest equivalent one.", "The values leave out spin–orbit coupling.", "The remaining notes are on the crystal's structure and ground state.", "r²SCAN puts grey tin, the reference for Sn, about 0.1 eV per atom too far below white tin, the metal (against the real difference in Mehl et al., arXiv:2010.07168). So a metal's formation energy can be about 0.1 eV too high for each Sn atom, as our fit to measured intermetallics also finds, with a wide scatter. That changes its energy above the hull only where elemental Sn is a competing phase."], "caution": "Some of these results are doubtful; see the notes after them.", "values": {"has_imaginary_modes": true, "most_imaginary_frequency_cm-1": -29, "most_imaginary_at": "q = (0, 1/2, 0)", "highest_frequency_cm-1": 191, "optical_frequencies_at_gamma_cm-1": [-29, 25, 28, 40, 45, 81, 82, 82, 89, 93, 97, 100, 102, 105, 110, 125, 140, 144, 151, 178, 190], "frequencies_at_zone_boundary_cm-1": {"q = (1, 0, 0) ≡ (0, 1, 0)": [-29, 21, 23, 26, 27, 33, 38, 55, 58, 79, 83, 88, 94, 95, 100, 101, 105, 110, 134, 141, 145, 148, 178, 191], "q = (1/2, 1/2, 0)": [-27, 39, 40, 41, 49, 51, 54, 61, 66, 78, 83, 85, 86, 92, 104, 121, 121, 131, 131, 136, 142, 153, 179, 191], "q = (1/2, 1/2, 1/2)": [16, 16, 39, 39, 52, 52, 66, 66, 82, 82, 88, 88, 90, 90, 95, 95, 123, 123, 131, 131, 156, 156, 179, 179], "q = (0, 0, 1/2)": [36, 36, 45, 45, 48, 48, 57, 57, 75, 75, 87, 87, 90, 90, 121, 121, 124, 124, 128, 128, 145, 145, 179, 179], "q = (1, 0, 1/2) ≡ (0, 1, 1/2)": [36, 36, 40, 40, 45, 45, 58, 58, 73, 73, 86, 86, 90, 90, 123, 123, 128, 128, 128, 128, 143, 143, 179, 179]}, "dispersion_cm-1": {"(ζ, 0, 0)": {"ζ = 0": [-29, 0, 0, 0, 25, 28, 41, 45, 81, 82, 82, 89, 93, 97, 100, 102, 105, 110, 125, 140, 144, 151, 179, 190], "ζ = 1/4*": [-26, 27, 29, 34, 42, 43, 47, 50, 76, 78, 82, 83, 92, 92, 100, 108, 117, 125, 127, 138, 141, 153, 179, 191], "ζ = 1/2": [-28, 39, 40, 41, 48, 52, 55, 61, 66, 77, 83, 85, 85, 92, 104, 121, 121, 131, 131, 136, 142, 153, 179, 191], "ζ = 2/3*": [-29, 37, 37, 38, 43, 46, 54, 59, 65, 81, 82, 85, 88, 93, 103, 109, 122, 128, 128, 139, 145, 151, 179, 191], "ζ = 3/4*": [-29, 34, 34, 35, 37, 41, 48, 61, 64, 78, 84, 85, 91, 93, 102, 103, 118, 122, 131, 142, 144, 150, 179, 191], "ζ = 1": [-29, 21, 23, 26, 27, 33, 38, 55, 58, 79, 83, 88, 94, 95, 100, 101, 105, 110, 134, 141, 145, 148, 178, 191]}, "(0, ζ, 0)": {"ζ = 0": [-29, 0, 0, 0, 25, 28, 41, 45, 81, 82, 82, 89, 93, 97, 100, 102, 105, 110, 125, 140, 144, 151, 179, 190], "ζ = 1/4*": [-29, 7, 8, 15, 25, 28, 40, 44, 80, 82, 84, 86, 93, 97, 100, 102, 105, 110, 126, 140, 145, 150, 179, 191], "ζ = 1/2": [-29, 14, 16, 24, 28, 30, 38, 42, 76, 81, 82, 86, 93, 96, 101, 102, 105, 110, 130, 141, 145, 150, 179, 191], "ζ = 2/3*": [-29, 18, 20, 23, 28, 36, 39, 41, 71, 80, 83, 87, 93, 96, 101, 101, 105, 110, 132, 141, 145, 149, 179, 191], "ζ = 3/4*": [-29, 20, 22, 22, 28, 35, 40, 43, 68, 79, 83, 87, 93, 95, 101, 101, 105, 110, 133, 141, 145, 149, 178, 191], "ζ = 1": [-29, 21, 23, 26, 27, 33, 38, 55, 58, 79, 83, 88, 94, 95, 100, 101, 105, 110, 134, 141, 145, 148, 178, 191]}, "(0, 0, ζ)": {"ζ = 0": [-29, 0, 0, 0, 25, 28, 41, 45, 81, 82, 82, 89, 93, 97, 100, 102, 105, 110, 125, 140, 144, 151, 179, 190], "ζ = 1/8*": [-26, 15, 19, 29, 30, 35, 41, 51, 80, 81, 82, 84, 92, 97, 101, 102, 107, 116, 126, 139, 144, 150, 179, 188], "ζ = 1/4*": [-14, 27, 36, 39, 43, 43, 46, 62, 78, 79, 81, 82, 91, 98, 98, 107, 113, 127, 129, 138, 141, 150, 179, 183], "ζ = 3/8*": [24, 35, 43, 45, 46, 46, 54, 60, 75, 77, 83, 90, 90, 93, 105, 116, 120, 128, 134, 134, 137, 149, 179, 180], "ζ = 1/2": [36, 36, 45, 45, 48, 48, 57, 57, 75, 75, 87, 87, 90, 90, 121, 121, 124, 124, 128, 128, 145, 145, 179, 179]}}, "density_of_states": {"bin_width_cm-1": 10, "percent_of_modes": [0, 1, 2, 8, 9, 6, 4, 6, 12, 9, 4, 4, 8, 6, 5, 4, 0, 5, 3, 1], "percent_imaginary": 3.0}, "mean_frequency_cm-1": null, "zero_point_energy_meV_per_atom": null, "vibrational_entropy_J_per_K_mol_atoms": null, "isochoric_heat_capacity_J_per_K_mol_atoms": null}, "structure": {"cell": {"a": 4.701, "b": 20.272, "c": 4.641}, "sites": [["Sr", "4c", 0, 0.1071, 0.25], ["Au", "4c", 0, 0.3286, 0.25], ["Sn", "4c", 0, 0.4605, 0.25], ["Sn", "4c", 0, 0.7505, 0.25]], "relaxed_in": "r²SCAN", "starting_structure": "a calculated one from the Materials Cloud three-dimensional crystals database, as copied in the data set Massive Atomic Diversity"}, "ground_state": {"method": "r²SCAN", "program": "our DFT code", "energy_above_hull_meV_per_atom": 10, "magnetic_order": "none"}, "notes_on_the_results": {"notes": ["The imaginary modes weren't calculated again with more k-points, although too few can make one where the bands are steep.", "There are imaginary modes at 8 of the 13 wavevectors that were calculated. The lowest calculated mode is 29i cm⁻¹ at q = (0, 1/2, 0). It has 86% of its kinetic energy on Sn, and moves the atoms mostly along a. Sn moves furthest. So the crystal, as calculated, would distort at 0 K, unless zero-point motion prevents it. Heat can make such a structure stable, which harmonic phonons can't show.", "The sums over the modes don't count as values, since they need every mode to be real. With every imaginary mode, which is 3.0% of all, taken as a real one of the same size, the sums over the zone give a mean frequency of 93 cm⁻¹, a zero-point energy of 17.2 meV per atom, and at 298 K an entropy of 49.0 and a heat capacity of 24.4 J/(K·mol of atoms). The lowest gap in the spectrum runs from 156 to 178 cm⁻¹."]}, "run_times": {"this_property": ["Our DFT code, r²SCAN single point (8 atoms, 512 k-points): 42 s on 4 vCPUs (AMD EPYC).", "Our DFT code, r²SCAN single point, 73 runs: from 29 s (8 atoms, 512 k-points) to 7.8 min (64 atoms, 64 k-points) on 16 vCPUs (AMD EPYC), summing to 3.2 h.", "phonopy, phonon spectrum and thermal properties from given force constants (8 atoms): 1 s on 4 vCPUs (AMD EPYC).", "phonopy, phonon density of states from given force constants (8 atoms): 1 s on 4 vCPUs (AMD EPYC).", "phonopy, phonon dispersion from given force constants (8 atoms): 2 s on 4 vCPUs (AMD EPYC).", "Together these used 51 vCPU-hours."]}}